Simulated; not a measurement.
{"material": "amorphous SiO₂/largely crystalline HfO₂ with an oxide layer of Dy, at 10.9×10¹⁴ cations/cm²", "family": "thinner and thicker dipole layers between amorphous silica and largely crystalline hafnia", "design": {"dopant": "Dy", "codopant": null, "share": 50, "cations": 12}, "added_cations_1e14_per_cm2": {"Dy": 10.88}, "method": "Learned potentials made this structure. NEP89 quenched the two films, and PET-MAD relaxed them, and then, with every mass set to 25 u, melted the middle of the stack at 5000 K, held it at 3200 K for 4.5 ps, cooled it to 1400 K in 9 ps and then to 100 K, and relaxed it. r²SCAN in our DFT code at 500 eV (PAW, Γ point, dipole correction) then relaxed it for up to 12 steps, towards 0.12 eV/Å. Atoms tagged 0 stayed where the potentials put them, and those tagged 2 moved as one body. The undoped stacks' and crystalline oxides' values were calculated beforehand in our DFT code, with the same PAW files. A threshold shift is the vacuum step of a blank, which is the same stack with a layer of HfO₂, less this stack's. The learned potential is poor for open 4f shells, so it melted Y in place of Dy, and only the DFT relaxation tells the two apart. There Dy is trivalent, with its 4f electrons held in the core, so their levels are left out of the gap. The blank's layer has as many cations as this one. What HSE06 adds to the blank is taken from a blank with eight. No cell was tested for whether bonds still join the silica to the hafnia.", "check_against_measurements": "At this dose the method failed its check. With La, Al and Y, mean shifts from the blank were 0.37 V off, where predicting no shift gives 0.29, though the three came out in the measured order. From the stack with no layer, which wasn't the check's zero, they were 0.20 V off. The measured values were interpolated or scaled from other doses, and the other elements and quantities are unchecked at this one. Measured with Dy alone, in other stacks: about −0.25 V from a 1 nm cap, of which an unknown share reached the interface (Van Elshocht et al., Journal of Vacuum Science and Technology B 27, 209, 2009).", "limits": "There is no silicon channel, gate metal or fixed charge, and the layer was put at the interface by hand. The potentials have no explicit long-range electrostatics. PET-MAD's energies favour large dipoles more than r²SCAN's do, so it probably exaggerates differences between layers. The slab's free faces can set its gap. The melt's height is fixed by an assumed volume for each oxide, which the added thickness mostly repeats.", "note": "This is one small glass. Its step scatters from glass to glass by 0.6 to 1.2 V, depending on the layer, so only the mean of many is a prediction. A state's shares are as our DFT code divides it among the atoms, and another division would give other shares.", "caution": "Some of these results are doubtful; see the notes after them.", "zero_of_the_shifts": "The blank only adds HfO₂ to HfO₂, which should shift nothing, yet its vacuum step lies 0.41 ± 0.05 V from that of the stack with no layer, for an unknown cause. So the zero of these shifts is unsure by about that much, and those from the blank were mostly more negative than the measured ones.", "threshold_shift_of_all_cells_V": {"mean": -0.648, "standard_error": 0.07, "cells": 127, "mean_from_the_stack_with_no_layer": -0.243}, "r2SCAN": {"vacuum_step_hafnia_less_silica_eV": -1.583, "slab_gap_eV": 4.256, "highest_filled_state_shares": {"O": 0.95, "Si": 0.03, "Hf": 0.0, "Dy": 0.01}, "lowest_empty_state_shares": {"O": 0.43, "Si": 0.0, "Hf": 0.48, "Dy": 0.09}, "threshold_shift_V": 0.125, "largest_force_left_eV_per_angstrom": 0.073, "dopants": {"Dy": {"effective_coordination_number": 5.63, "oxygen_bond_angstrom": 2.269, "share_of_its_oxygens_on_Si": 0.32, "share_of_its_oxygens_on_Hf": 0.68}}, "Si_O_Si_bridges": 42, "oxygens_on_one_Si": 12, "O_O_bonds": 0}, "structure_from_the_learned_potentials": {"cell_angstrom": [10.5, 10.5, 30.0], "elements": "O O O O O O O O O Si O O Si Si O Si Si Si O O O O O O O Si O O O O O Si O O O O O O O O O O Si Si Si O Si O O O Si O O O Si Si O O Si Si Si O Si O Si Si O O Si O Si Si O Hf O O O O O O O Hf Hf O O O Hf Hf O Hf O O O Hf Hf O Hf O O O Hf O O O O O O Hf O O O O Hf O O Hf O Hf Hf O O O O Hf O Hf O O O O O Hf O Hf Hf O Hf Hf O Hf O Hf O O O O Dy Dy O Dy O O Dy O Dy Dy Dy O O Dy O O O O O O O Dy O O O Dy Dy Dy", "tags": "100100010010101110101101110110001101111000110010000000101110111110110000222121121221112121122211111112121211212221111122122112111222221221222122111111111111111111111111111111", "positions_angstrom": [[1.112, 0.56, 10.062], [7.977, 2.748, 6.733], [0.426, 9.484, 7.315], [10.048, 10.221, 11.988], [2.584, 2.646, 5.605], [4.185, 0.449, 6.066], [9.515, 9.741, 5.128], [1.444, 5.821, 9.609], [2.039, 4.202, 7.631], [7.746, 1.691, 7.928], [10.386, 6.423, 14.236], [6.371, 1.012, 7.471], [2.433, 1.172, 9.358], [0.568, 9.525, 5.688], [6.482, 2.923, 14.925], [5.29, 4.99, 9.565], [3.744, 8.281, 13.674], [9.56, 9.828, 8.103], [3.725, 0.23, 9.646], [1.297, 8.131, 5.191], [9.06, 6.309, 9.748], [3.602, 7.999, 9.707], [8.597, 4.931, 5.491], [8.338, 8.281, 12.07], [7.517, 2.136, 9.513], [3.602, 3.119, 11.296], [0.085, 3.268, 6.103], [0.095, 5.373, 11.72], [5.593, 6.275, 10.575], [8.351, 9.051, 7.347], [9.152, 0.88, 7.933], [5.559, 10.349, 6.724], [9.213, 2.635, 14.726], [0.25, 7.791, 10.995], [2.138, 6.81, 7.367], [9.677, 2.148, 10.888], [9.319, 9.391, 9.635], [8.014, 4.322, 10.956], [2.963, 4.25, 12.206], [9.245, 4.48, 8.075], [2.243, 1.184, 7.757], [7.773, 6.522, 7.442], [0.119, 6.275, 10.375], [3.982, 0.761, 13.39], [9.147, 3.828, 6.567], [1.614, 5.299, 5.308], [7.802, 3.032, 13.943], [8.038, 7.598, 5.106], [1.598, 0.23, 5.355], [6.657, 4.666, 8.702], [1.607, 3.85, 6.113], [4.051, 5.562, 8.625], [10.165, 6.702, 6.471], [6.602, 9.758, 5.584], [8.161, 2.732, 10.928], [1.216, 6.734, 6.032], [1.179, 1.687, 12.531], [3.339, 1.398, 14.778], [4.504, 9.363, 9.413], [2.69, 1.112, 6.188], [4.639, 7.546, 10.9], [4.024, 1.784, 12.15], [9.555, 8.911, 11.163], [5.485, 8.969, 10.73], [0.276, 1.076, 11.378], [8.066, 5.465, 8.623], [2.684, 2.612, 10.032], [7.626, 2.283, 12.477], [8.619, 6.443, 6.069], [5.19, 9.317, 7.956], [2.451, 5.576, 8.379], [8.099, 9.102, 5.735], [5.571, 3.895, 23.077], [4.101, 7.396, 24.464], [2.806, 2.149, 24.84], [4.323, 5.591, 16.77], [5.248, 9.145, 24.89], [4.681, 10.407, 20.05], [10.177, 6.573, 17.172], [8.101, 3.897, 22.887], [9.751, 0.564, 18.664], [6.688, 5.645, 23.368], [1.437, 2.148, 23.365], [7.203, 0.095, 19.266], [6.685, 3.892, 19.105], [7.714, 5.603, 16.533], [1.438, 9.147, 23.362], [0.319, 5.562, 18.847], [10.499, 2.145, 24.891], [5.958, 8.902, 19.436], [3.34, 9.767, 13.126], [2.807, 9.15, 24.837], [2.805, 5.651, 24.838], [4.101, 0.395, 24.467], [8.08, 0.081, 17.424], [1.589, 2.06, 16.875], [2.945, 4.069, 20.793], [4.535, 2.628, 17.059], [1.577, 2.114, 21.168], [1.909, 0.298, 18.887], [0.535, 9.19, 18.902], [2.851, 7.397, 22.88], [6.896, 8.85, 21.227], [5.246, 5.645, 24.89], [9.408, 2.67, 20.348], [8.056, 5.648, 24.844], [9.669, 8.874, 20.387], [5.591, 1.236, 15.786], [0.321, 3.898, 23.078], [1.997, 9.185, 21.088], [0.322, 7.398, 23.077], [10.5, 9.147, 24.89], [9.352, 7.397, 24.47], [1.38, 7.313, 19.228], [9.358, 5.592, 20.16], [8.155, 7.424, 17.111], [9.582, 8.995, 17.405], [2.433, 0.25, 16.654], [4.1, 3.894, 24.468], [8.101, 0.397, 22.885], [1.557, 5.648, 21.224], [8.057, 2.149, 24.845], [8.103, 7.396, 22.886], [2.916, 0.543, 20.722], [7.067, 5.719, 21.347], [6.689, 2.147, 23.37], [3.901, 2.399, 20.25], [8.413, 8.101, 15.223], [1.931, 8.792, 17.131], [2.851, 0.397, 22.881], [5.573, 0.397, 23.078], [9.354, 0.396, 24.468], [0.322, 0.397, 23.074], [1.436, 5.648, 23.364], [8.34, 7.297, 20.837], [5.248, 2.146, 24.894], [6.689, 9.146, 23.367], [7.907, 3.969, 20.673], [5.575, 7.396, 23.077], [9.351, 3.896, 24.471], [8.057, 9.149, 24.843], [2.865, 7.224, 20.649], [2.849, 3.897, 22.883], [10.498, 5.647, 24.892], [2.561, 7.565, 14.552], [4.226, 7.885, 19.096], [8.7, 0.598, 20.763], [0.331, 8.252, 15.467], [0.988, 10.389, 15.283], [1.734, 5.618, 13.303], [6.68, 8.929, 17.408], [8.046, 4.648, 13.862], [7.084, 9.24, 13.936], [6.913, 1.758, 17.352], [4.045, 7.816, 16.788], [8.57, 5.943, 12.3], [5.755, 1.852, 19.313], [5.113, 8.214, 14.546], [5.517, 0.439, 13.842], [9.667, 4.843, 15.63], [4.364, 10.197, 16.642], [4.08, 5.626, 20.679], [10.214, 4.016, 17.716], [1.438, 4.207, 15.018], [7.42, 0.186, 15.498], [1.995, 4.263, 18.934], [6.937, 2.169, 21.221], [0.535, 2.306, 18.909], [4.911, 3.725, 10.48], [3.895, 7.319, 12.329], [7.404, 7.328, 19.094], [6.152, 4.24, 17.007], [2.804, 3.933, 16.788], [0.842, 1.993, 14.567]]}, "structure_after_r2SCAN": {"cell_angstrom": [10.5, 10.5, 30.0], "elements": "O O O O O O O O O Si O O Si Si O Si Si Si O O O O O O O Si O O O O O Si O O O O O O O O O O Si Si Si O Si O O O Si O O O Si Si O O Si Si Si O Si O Si Si O O Si O Si Si O Hf O O O O O O O Hf Hf O O O Hf Hf O Hf O O O Hf Hf O Hf O O O Hf O O O O O O Hf O O O O Hf O O Hf O Hf Hf O O O O Hf O Hf O O O O O Hf O Hf Hf O Hf Hf O Hf O Hf O O O O Dy Dy O Dy O O Dy O Dy Dy Dy O O Dy O O O O O O O Dy O O O Dy Dy Dy", "tags": "100100010010101110101101110110001101111000110010000000101110111110110000222121121221112121122211111112121211212221111122122112111222221221222122111111111111111111111111111111", "positions_angstrom": [[1.064, 0.517, 9.985], [7.977, 2.748, 6.733], [0.426, 9.484, 7.315], [10.026, 10.2, 11.949], [2.584, 2.646, 5.605], [4.185, 0.449, 6.066], [9.515, 9.741, 5.128], [1.476, 5.865, 9.618], [2.039, 4.202, 7.631], [7.746, 1.691, 7.928], [10.242, 6.313, 13.985], [6.371, 1.012, 7.471], [2.404, 1.148, 9.342], [0.568, 9.525, 5.688], [6.307, 2.846, 14.691], [5.285, 4.955, 9.54], [3.562, 8.199, 13.459], [9.56, 9.828, 8.103], [3.689, 0.203, 9.65], [1.297, 8.131, 5.191], [9.066, 6.336, 9.702], [3.56, 7.973, 9.584], [8.597, 4.931, 5.491], [8.258, 8.284, 11.962], [7.487, 2.152, 9.476], [3.594, 3.078, 11.202], [0.085, 3.268, 6.103], [0.073, 5.229, 11.596], [5.547, 6.23, 10.568], [8.351, 9.051, 7.347], [9.152, 0.88, 7.933], [5.559, 10.349, 6.724], [9.048, 2.538, 14.574], [0.188, 7.708, 11.082], [2.138, 6.81, 7.367], [9.649, 2.127, 10.85], [9.342, 9.341, 9.612], [8.048, 4.347, 10.894], [3.01, 4.213, 12.133], [9.245, 4.48, 8.075], [2.243, 1.184, 7.757], [7.773, 6.522, 7.442], [0.099, 6.232, 10.336], [3.836, 0.658, 13.187], [9.147, 3.828, 6.567], [1.614, 5.299, 5.308], [7.663, 2.977, 13.775], [8.038, 7.598, 5.106], [1.598, 0.23, 5.355], [6.657, 4.666, 8.702], [1.607, 3.85, 6.113], [4.051, 5.562, 8.625], [10.165, 6.702, 6.471], [6.602, 9.758, 5.584], [8.147, 2.756, 10.855], [1.216, 6.734, 6.032], [1.208, 1.644, 12.409], [3.214, 1.283, 14.58], [4.465, 9.344, 9.389], [2.69, 1.112, 6.188], [4.539, 7.469, 10.799], [3.986, 1.714, 11.998], [9.53, 8.883, 11.139], [5.392, 8.899, 10.736], [0.248, 1.044, 11.301], [8.066, 5.465, 8.623], [2.629, 2.608, 9.97], [7.509, 2.248, 12.318], [8.619, 6.443, 6.069], [5.19, 9.317, 7.956], [2.451, 5.576, 8.379], [8.099, 9.102, 5.735], [5.451, 3.777, 22.706], [3.981, 7.278, 24.093], [2.686, 2.031, 24.468], [4.198, 5.481, 16.452], [5.128, 9.028, 24.519], [4.577, 10.298, 19.71], [10.082, 6.459, 16.884], [7.98, 3.779, 22.516], [9.677, 0.441, 18.336], [6.568, 5.528, 22.997], [1.317, 2.031, 22.993], [7.11, -0.024, 18.914], [6.572, 3.765, 18.756], [7.628, 5.473, 16.315], [1.318, 9.03, 22.991], [0.224, 5.447, 18.563], [10.379, 2.027, 24.52], [5.849, 8.806, 19.062], [3.164, 9.68, 12.905], [2.686, 9.032, 24.466], [2.684, 5.534, 24.467], [3.981, 0.278, 24.096], [8.004, -0.03, 17.086], [1.475, 1.96, 16.594], [2.862, 3.966, 20.439], [4.425, 2.492, 16.817], [1.462, 2.003, 20.807], [1.819, 0.205, 18.566], [0.452, 9.087, 18.6], [2.731, 7.28, 22.509], [6.766, 8.745, 20.866], [5.126, 5.527, 24.519], [9.282, 2.537, 20.022], [7.935, 5.53, 24.472], [9.541, 8.74, 20.037], [5.476, 1.116, 15.533], [0.201, 3.78, 22.707], [1.859, 9.076, 20.716], [0.202, 7.28, 22.706], [10.379, 9.029, 24.519], [9.232, 7.279, 24.099], [1.289, 7.197, 18.883], [9.226, 5.487, 19.827], [8.041, 7.309, 16.807], [9.47, 8.859, 17.101], [2.325, 0.151, 16.385], [3.98, 3.777, 24.097], [7.981, 0.279, 22.514], [1.436, 5.522, 20.84], [7.937, 2.031, 24.474], [7.982, 7.278, 22.514], [2.826, 0.442, 20.375], [6.933, 5.597, 20.98], [6.568, 2.03, 22.999], [3.797, 2.284, 19.923], [8.27, 7.942, 14.913], [1.804, 8.69, 16.851], [2.731, 0.28, 22.51], [5.453, 0.28, 22.706], [9.234, 0.278, 24.097], [0.202, 0.279, 22.702], [1.316, 5.531, 22.993], [8.199, 7.183, 20.481], [5.128, 2.028, 24.523], [6.569, 9.029, 22.996], [7.789, 3.854, 20.311], [5.455, 7.278, 22.705], [9.231, 3.779, 24.1], [7.937, 9.032, 24.471], [2.758, 7.121, 20.292], [2.728, 3.78, 22.512], [10.378, 5.53, 24.521], [2.404, 7.496, 14.376], [4.105, 7.782, 18.762], [8.576, 0.475, 20.41], [0.197, 8.16, 15.217], [0.834, 10.298, 15.054], [1.672, 5.529, 13.13], [6.575, 8.83, 17.051], [7.928, 4.584, 13.728], [6.917, 9.12, 13.676], [6.818, 1.631, 17.04], [3.89, 7.698, 16.485], [8.62, 5.979, 12.314], [5.646, 1.737, 18.966], [4.947, 8.104, 14.297], [5.366, 0.3, 13.621], [9.566, 4.73, 15.427], [4.251, 10.072, 16.39], [3.976, 5.528, 20.348], [10.104, 3.894, 17.463], [1.292, 4.108, 14.784], [7.344, 0.095, 15.172], [1.913, 4.149, 18.593], [6.817, 2.049, 20.86], [0.442, 2.196, 18.633], [4.911, 3.652, 10.392], [3.664, 7.208, 12.145], [7.252, 7.22, 18.755], [6.008, 4.156, 16.68], [2.703, 3.811, 16.494], [0.655, 1.903, 14.408]]}, "notes_on_the_results": {"known_limit": "Where our DFT code holds a lanthanide's 4f shell in the core, it uses pslibrary's PAW files with an added f projector. That projector was set by agreement with VASP, so a repeat in VASP isn't wholly independent. "}, "run_times": ["melt and quench of 2 cells with the learned potential PET-MAD, 64 runs (174 atoms): 2,479 to 5,408 s each on 4 vCPUs (AMD EPYC, Intel Xeon).", "r²SCAN relaxation in our DFT code, 127 runs (174 atoms): 151 to 1,354 s each on 16 vCPUs (AMD EPYC, Intel Xeon).", "HSE06 single point in our DFT code, 4 runs (174 atoms): 646 to 1,273 s each on 16 vCPUs (AMD EPYC, Intel Xeon)."]}